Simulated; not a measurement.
{"reaction": "TeHF → Te + HF", "what": "Reductive elimination of H–F from fluorohydridotellurium, in the gas", "about": "Each species is calculated as one uncharged molecule in vacuum, in its lowest form found, whatever its form in a real solid, liquid or vapour. Molecules are chosen to fill series, and some have never been made.", "series": ["Reductive elimination of H–F from MHF, in the gas", "Reductive elimination of H–X from TeHX, in the gas"], "method": {"program": "The DFT code, in Gaussian basis sets, with all electrons and scalar relativity (X2C).", "structures": "Shapes, conformers and spins were searched with the learned potential OrbMol-v2. The lowest few of each spin were then relaxed in PBE0-D3(BJ), which also gave the harmonic vibrations. That used x2c-TZVPPall on C and H, and the energies' basis on other atoms.", "energies": "Single points on those structures, each with a search for lower electronic states, in x2c-TZVPPall (quadruple zeta from K on) with added diffuse functions, and with no counterpoise correction. Open shells are unrestricted, and so is a singlet where that lowers it. Each species has the spin that is lowest in ωB97M-V, which is the main method. ωB97M(2) is a double hybrid.", "CCSD(T)": "On restricted Hartree–Fock orbitals, in x2c-TZVPPall, plus MP2's change on going to x2c-QZVPPall with added diffuse functions. Hf to Hg instead have cc-pwCVTZ-PP and cc-pwCVQZ-PP, with core potentials. The valence is correlated, with any shells just under it, and the rest is frozen. It isn't extrapolated to a complete basis.", "thermal_terms": "An ideal gas at 1 bar, of rigid rotors with PBE0-D3(BJ)'s unscaled harmonic vibrations. The entropy of modes under about 100 cm⁻¹ is damped by Grimme's formula. Only one conformer counts, so entropies and free energies of floppy molecules are rough. All the methods share these terms, and the spin–orbit shift.", "charges_and_bond_orders": "Intrinsic charges and spin populations come from the DFT code's own form of intrinsic atomic orbitals, and bond orders are Wiberg–Mayer indices in similar orbitals.", "spin_orbit_coupling": "Only degenerate radicals' first-order lowering is counted, from their PBE0 orbitals, or for a free atom from the DFT code's built-in PBE atom."}, "check_against_measurements": "This reaction counts as unchecked, as the check had too few cases like it. On 16 measured enthalpies of reductive elimination (of H2, CH4, SiH4 or a halogen, mostly from groups 13 and 14), ωB97M-V is off by a mean of 11 kJ/mol (3.7%), and passes the marks that were set beforehand.", "check_of_the_search": "Of 139 random reactions that were searched again, with 2.5 times the effort and other random starts, 0 of 263 species and 2 of 32 saddles came out over 4 kJ/mol lower. The largest fall in a barrier was 41 kJ/mol (13%). The reaction enthalpies moved by a mean of 0.1 kJ/mol (0.04%). That leaves out 1 whose repeat hadn't ended.", "doubts": ["Te has a degenerate ground state, whose spin–orbit lowering (about 27 kJ/mol to first order) is treated only roughly, and may be missed in part or wholly. Every method shares that error.", "Some of these results are doubtful; see the notes after them."], "products_less_reactants": {"enthalpy_at_298_K_kJ_per_mol": {"ωB97M-V": 42.0, "PBE0-D3(BJ)": 45.0, "r²SCAN-D4": 50.0, "ωB97M(2)": 45.9, "CCSD(T)": 32.5}, "agreement": "The 5 values agree on its sign. They span 18 kJ/mol, or 42% of ωB97M-V's.", "its_parts_kJ_per_mol": {"ωB97M-V electronic energy": 60.3, "spin–orbit shift": -26.6, "PBE0-D3(BJ) zero-point energy": 4.0, "heating to 298 K": 4.3}, "PBE0-D3(BJ)_entropy_at_298_K_J_per_mol_K": 95, "ωB97M-V_Gibbs_energy_at_1_bar_kJ_per_mol": {"298 K": 14, "500 K": -6, "700 K": -26}, "D3(BJ)_dispersion's_part_of_PBE0's_value_kJ_per_mol": 2.4}, "barrier": {"path": "One step, in the reactant's spin, in which a hydrogen moves from the centre to the ligand, which leaves. No other mechanism was searched, and one may be faster. No saddle in the product's spin was searched, nor the crossing to it, so the real rate may be higher or lower by powers of ten.", "search": "It's the lowest found in 16 tries with the learned potential OrbMol-v2, refined in PBE0-D3(BJ). It was followed downhill to both sides in PBE0-D3(BJ) too.", "check_against_measurements": "This reaction counts as unchecked, as the check had too few cases like it. A check on 9 measured activation energies (of β-hydride elimination from alkyls of B, Al and Ga, and of the decay of SiH4, Si2H6 and GeH4) missed its marks, as only 5 gave a saddle in PBE0. With ωB97M-V added for such saddles, 9 of the same cases give one, and ωB97M-V is off by a mean of 10 kJ/mol (6.3%), and most on Si2H6, whose saddle lies under its products. Its changes between like molecules are 83% off, and too few are clear for a verdict.", "notes": ["The saddle is a singlet, and leads to products of that spin or to their complex. Reaching the triplet product needs a change of spin, and a saddle in that spin may lie lower."], "from_the_separate_reactants_to_the_saddle_without_tunnelling": {"enthalpy_at_298_K_kJ_per_mol": {"ωB97M-V": 186.3, "PBE0-D3(BJ)": 178.1, "r²SCAN-D4": 167.3, "ωB97M(2)": 189.4, "CCSD(T)": 183.9}, "agreement": "The 5 values agree on its sign. They span 22 kJ/mol, or 12% of ωB97M-V's.", "its_parts_kJ_per_mol": {"ωB97M-V electronic energy": 205.3, "spin–orbit shift": -11.7, "PBE0-D3(BJ) zero-point energy": -7.5, "heating to 298 K": 0.2}, "PBE0-D3(BJ)_entropy_at_298_K_J_per_mol_K": 0, "ωB97M-V_Gibbs_energy_at_1_bar_kJ_per_mol": {"298 K": 186, "500 K": 186, "700 K": 187}, "D3(BJ)_dispersion's_part_of_PBE0's_value_kJ_per_mol": 0.0}, "saddle_in_PBE0-D3(BJ)": {"imaginary_wavenumber_cm⁻¹": 1419, "breaking": [{"bond": "Te–H", "length_Å": 1.768, "order": 0.68}, {"bond": "Te–F", "length_Å": 2.196, "order": 0.58}], "forming": [{"bond": "F–H", "length_Å": 1.303, "order": 0.25}], "moving_hydrogen's_intrinsic_charge_e": 0.26, "centre's_intrinsic_charge_e": 0.26, "atoms_Å": "Te 0.000 0.000 0.000; H 1.126 -1.133 0.758; F 2.115 -0.328 0.492"}}, "rates": {"method": "Transition-state theory for this one path, with no tunnelling or recrossing. It's capped where the step or its reverse would outrun the collisions of hard spheres 5 Å across. No saddle in the product's spin was searched, nor the crossing to it, so the real rate may be higher or lower by powers of ten. It's the forward rate alone, in the high-pressure limit, so a small molecule at a reactor's pressure can be far slower, and a surface far faster. The rates aren't checked against measurements, and an error of 10 kJ/mol changes one 8-fold at 300 °C. The methods share their entropies, whose error can be tenfold too, and isn't in the spread.", "200 °C": {"log10_of_the_rate_per_s": {"ωB97M-V": -7.6, "PBE0-D3(BJ)": -6.7, "r²SCAN-D4": -5.5, "ωB97M(2)": -7.9, "CCSD(T)": -7.3}, "spread_across_methods_in_powers_of_ten": 2.4, "in_ωB97M-V": {"set_by": "the saddle", "ΔH_kJ_per_mol": 186, "log10_of_the_prefactor_of_exp(−ΔH/RT)_per_s": 12.9}}, "300 °C": {"log10_of_the_rate_per_s": {"ωB97M-V": -3.9, "PBE0-D3(BJ)": -3.2, "r²SCAN-D4": -2.2, "ωB97M(2)": -4.2, "CCSD(T)": -3.7}, "spread_across_methods_in_powers_of_ten": 2.0, "in_ωB97M-V": {"set_by": "the saddle", "ΔH_kJ_per_mol": 185, "log10_of_the_prefactor_of_exp(−ΔH/RT)_per_s": 13.0}}, "400 °C": {"log10_of_the_rate_per_s": {"ωB97M-V": -1.4, "PBE0-D3(BJ)": -0.7, "r²SCAN-D4": 0.1, "ωB97M(2)": -1.6, "CCSD(T)": -1.2}, "spread_across_methods_in_powers_of_ten": 1.7, "in_ωB97M-V": {"set_by": "the saddle", "ΔH_kJ_per_mol": 185, "log10_of_the_prefactor_of_exp(−ΔH/RT)_per_s": 13.0}}}, "species": [{"species": "TeHF", "name": "fluorohydridotellurium", "formula": "HFTe", "spin": "singlet", "starts_relaxed": {"by the learned potential": 8, "by DFT, until clearly higher": 3}, "in_PBE0-D3(BJ)": {"bonds_to_the_centre": [{"ligand": "H", "count": 1, "distances_Å": {"Te–H": 1.663}, "bond_order": 0.97, "relaxed_force_constant_N_per_m": 269, "ligand's_intrinsic_charge_e": -0.02}, {"ligand": "F", "count": 1, "distances_Å": {"Te–F": 1.909}, "bond_order": 0.68, "relaxed_force_constant_N_per_m": 380, "ligand's_intrinsic_charge_e": -0.56}], "angles_degrees": {"F–Te–H": [93]}, "centre's_charge_e": {"intrinsic": 0.58, "Bader": 0.89}, "dipole_moment_D": 2.1, "highest_filled_level_eV": -6.7, "orbital_gap_eV": 4.14, "zero_point_energy_kJ_per_mol": 20.7, "entropy_at_298_K_J_per_mol_K": 261, "strongest_harmonic_infrared_bands_[cm⁻¹,km/mol]": [[623, 72], [705, 4], [2140, 43]], "atoms_Å": "Te 0.000 0.000 0.000; H 0.112 -1.525 0.651; F 1.887 0.283 0.059"}}, {"species": "Te", "name": "tellurium atom", "formula": "Te", "spin": "triplet", "⟨S²⟩_in_ωB97M-V": 2.003, "spins_tried": ["singlet", "triplet"], "electronic_energies_of_other_low_spins_over_this_one_kJ_per_mol": {"broken-symmetry singlet (a mixture of spins, with ⟨S²⟩ = 1.01 in ωB97M-V)": {"ωB97M-V": 29.7, "PBE0-D3(BJ)": 32.4, "r²SCAN-D4": 31.2, "ωB97M(2)": 35.5}}, "in_PBE0-D3(BJ)": {"centre's_intrinsic_spin_population": 2.0, "dipole_moment_D": 0.0, "highest_filled_level_eV": -6.29, "orbital_gap_eV": 2.26, "zero_point_energy_kJ_per_mol": 0.0, "entropy_at_298_K_J_per_mol_K": 183, "atoms_Å": "Te 0.000 0.000 0.000"}}, {"species": "HF", "name": "hydrogen fluoride", "formula": "HF", "smiles": "F", "spin": "singlet"}], "notes_on_the_results": {"doubts": ["In ωB97M-V, the saddle is a mixture of spins (⟨S²⟩ is 0.27, against 0.00 for a pure singlet), and its energy isn't corrected for that."]}, "run_times": ["search over shapes, conformers and spins, with the learned potential OrbMol-v2, 2 runs (2 to 3 atoms): 10 to 12 s each on 4 vCPUs (AMD EPYC).", "PBE0-D3(BJ) relaxations and vibrations, in the DFT code, 3 runs (1 to 3 atoms): 4 to 63 s each on 4 vCPUs (AMD EPYC, Intel Xeon).", "single points in four functionals, with PBE0's charges and bond orders, in the DFT code, 5 runs (1 to 3 atoms): 9 to 51 s each on 4 vCPUs (AMD EPYC).", "PBE0 single points without and with spin–orbit coupling, in the DFT code, 4 runs (1 to 3 atoms): 3 to 24 s each on 4 vCPUs (AMD EPYC).", "CCSD(T) in a triple-zeta basis, and MP2 in a quadruple-zeta one, in the DFT code, 4 runs (1 to 3 atoms): 3 to 12 s each on 4 vCPUs (AMD EPYC).", "search for the saddle point, with the learned potential OrbMol-v2 (3 atoms): 51 s on 4 vCPUs (AMD EPYC).", "PBE0-D3(BJ) saddle search and vibrations, in the DFT code (3 atoms): 138 s on 4 vCPUs (AMD EPYC)."]}